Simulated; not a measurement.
{"formula": "ScMoNi6", "space_group": "Pmm2", "property": "plasma frequency and Fermi velocity", "method": {"name": "r²SCAN", "program": "The DFT code and BoltzTraP2 26.3.1", "known_error": "In our tests on 28 metals, its plasma frequencies missed the measured ones by 13% in the median and were mostly too high, most of all in the magnets Fe and FeSn, at 1.7 and 2.6 times the measured."}, "notes": ["BoltzTraP2 interpolated the bands from 888 irreducible k-points. The sums over the Fermi surface are at 300 K, without spin–orbit coupling. The plasma frequency is Drude's, unscreened. All electrons are taken to have one mean free path λ, which isn't calculated. Correlations that make electrons heavier are left out."], "values": {"plasma_frequency_eV": 3.07, "rms_fermi_velocity_1e5_m_per_s": 2.42, "resistivity_times_mean_free_path_1e-16_ohm_m2": 14.8, "lowest_plasma_frequency_eV": 2.96, "highest_plasma_frequency_eV": 3.24, "resistivity_times_mean_free_path_along_best_axis_1e-16_ohm_m2": 13.4, "resistivity_times_mean_free_path_along_worst_axis_1e-16_ohm_m2": 17.8}, "structure": {"cell": {"a": 4.14, "b": 5.1, "c": 4.532}, "sites": [["Sc", "1a", 0, 0, 0], ["Mo", "1d", 0.5, 0.5, 0.3028], ["Ni", "1b", 0, 0.5, 0.9817], ["Ni", "1c", 0.5, 0, 0.3617], ["Ni", "2g", 0, 0.2577, 0.4922], ["Ni", "2h", 0.5, 0.2642, 0.8088]], "relaxed_in": "r²SCAN", "starting_structure": "a calculated one, made by putting other elements into a structure from the Materials Project or the Crystallography Open Database and relaxing it with the learned potential PET-OMat"}, "ground_state": {"method": "r²SCAN", "program": "dft", "energy_above_hull_meV_per_atom": 24, "magnetic_order": "none"}, "notes_on_the_results": {"notes": ["The plasma frequency is 3.24 eV along b, 3.00 along a and 2.96 along c, with a root mean square of 3.07. On their own k-mesh, these sums have 0.74 states per eV and atom at the Fermi level.", "The resistivity times λ is 13.4 × 10⁻¹⁶ Ω m² along b, 14.0 along a and 17.8 along c, with a harmonic mean of 14.8."]}, "run_times": {"this_property": ["r²SCAN single point with band energies (8 atoms, 480 k-points, bands at 144 k-points): 31 s on 4 vCPUs (AMD EPYC).", "r²SCAN single point with band energies, 4 runs (8 atoms, 480 k-points): from 17 s (bands at 330 k-points) to 31 s (bands at 888 k-points) on 16 vCPUs (AMD EPYC), summing to 89 s.", "BoltzTraP2, band interpolation and Boltzmann transport, 3 runs (8 atoms, 7 bands): from 5 s (144 irreducible k-points) to 10 s (888 irreducible k-points) on 4 vCPUs (AMD EPYC), summing to 21 s.", "Together these used 27 vCPU-minutes."]}}